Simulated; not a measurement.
{"formula": "Ta2NbO7F", "space_group": "Cmmm", "property": "electronic permittivity and Born charges", "method": {"name": "HSE06 perturbation theory, with the ions held, on the structure from r²SCAN", "program": "dft", "known_error": "In our tests of HSE06 on 19 crystals without moments, the electronic permittivity was typically 2% from the measured one, and at worst 35% too low."}, "notes": ["The indices and the reflectance, at normal incidence, hold well below the gap and above the vibrations, and the polarisability is by Clausius and Mossotti's relation. A single permittivity is a mean over directions, and the single index and the reflectance follow from the mean electronic permittivity. The principal indices are listed lowest first, and the birefringence is their spread.", "Tensors have x along a and y in the plane of a and b, and a Born tensor is that of the atom at its site's listed position, with a row for each direction of the field. An element's sites are numbered in the structure's order.", "The values leave out spin–orbit coupling.", "The remaining notes are on the crystal's structure and ground state.", "The gap in r²SCAN is typically 20 to 30% too narrow, by our tests."], "caution": "Some of these results are doubtful; see the notes after them.", "structure": {"cell": {"a": 6.445, "b": 10.713, "c": 3.842}, "sites": [["Ta", "4i", 0, 0.3019, 0], ["Nb", "2a", 0, 0, 0], ["O", "2d", 0, 0, 0.5], ["O", "4j", 0, 0.3147, 0.5], ["O", "8p", 0.1913, 0.1464, 0], ["F", "2b", 0.5, 0, 0]], "relaxed_in": "r²SCAN", "starting_structure": "a calculated one, made by putting other elements into a structure from the Materials Project or the Crystallography Open Database and relaxing it with the learned potential PET-OMat"}, "values": {"electronic_permittivity": 4.95, "refractive_index": 2.23, "principal_refractive_indices": [2.069, 2.093, 2.488], "birefringence": 0.419, "reflectance_below_the_gap": 0.144, "electronic_polarisability_Å3_per_formula_unit": 18.0, "electronic_permittivity_tensor": [[4.28, 0, 0], [0, 4.38, 0], [0, 0, 6.19]], "born_charges_e": [{"site": "Ta", "mean": 7.39, "tensor": [[6.95, 0, 0], [0, 5.58, 0], [0, 0, 9.65]]}, {"site": "Nb", "mean": 8.48, "tensor": [[5.46, 0, 0], [0, 9.03, 0], [0, 0, 10.95]]}, {"site": "O1", "mean": -3.65, "tensor": [[-1.01, 0, 0], [0, -1.35, 0], [0, 0, -8.59]]}, {"site": "O2", "mean": -3.36, "tensor": [[-1.34, 0, 0], [0, -1.13, 0], [0, 0, -7.62]]}, {"site": "O3", "mean": -2.81, "tensor": [[-3.69, -0.93, 0], [-0.75, -3.35, 0], [0, 0, -1.4]]}, {"site": "F", "mean": -1.65, "tensor": [[-0.91, 0, 0], [0, -3.17, 0], [0, 0, -0.86]]}]}, "ground_state": {"method": "r²SCAN", "program": "dft", "energy_above_hull_meV_per_atom": 11, "magnetic_order": "none"}, "notes_on_the_results": {"notes": ["The structure's stability wasn't tested in HSE06. In r²SCAN a vibration at Γ is imaginary, at 194i cm⁻¹."]}, "run_times": {"this_property": ["HSE06 single point (11 atoms, 45 k-points): 6 s on 16 vCPUs (AMD EPYC).", "HSE06 DFPT permittivity and Born charges with their ground state (11 atoms, 45 k-points, further k-points of its own for the field's response): 52 s on 16 vCPUs (AMD EPYC).", "Together these used 15 vCPU-minutes."]}}